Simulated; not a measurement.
{"formula": "Y2RhAgAl4", "space_group": "Amm2", "property": "Bader charges", "method": {"name": "r²SCAN, with Bader's analysis of the density", "program": "our DFT code", "known_error": "In our tests on over 100 crystals, our DFT code's and VASP's mean charges of an element differed by 0.01 e in the median, and by about 0.3 e at most, in perchlorates, where our DFT code's match a calculation with all the electrons."}, "notes": ["Sites are numbered by element in the order of the structure's list, and are given only where an element's atoms differ by 0.05 e or more.", "A Bader charge is not an oxidation state: in a salt it's usually smaller, and in an alloy it also counts how the atoms share the space.", "Our own script averages the atoms' charges, and gives any maximum of the density on a bond between two like atoms of a non-metal or metalloid to those atoms.", "Electrons between the atoms, as in an electride, count as an atom's unless the density has a maximum there."], "structure": {"cell": {"a": 6.944, "b": 4.288, "c": 10.334}, "sites": [["Y", "2a", 0, 0, 0], ["Y", "2b", 0.5, 0, 0.1416], ["Rh", "2a", 0, 0, 0.2779], ["Ag", "2b", 0.5, 0, 0.8581], ["Al", "4c", 0.189, 0, 0.713], ["Al", "4c", 0.2975, 0, 0.4244]], "relaxed_in": "r²SCAN", "starting_structure": "a calculated one from the Open Quantum Materials Database"}, "values": {"mean_charges_e": {"Y": 1.62, "Rh": -3.47, "Ag": -2.55, "Al": 0.7}, "charges_of_unlike_sites_e": {"Al1": 0.8, "Al2": 0.6}, "mean_basin_volumes_Å3": {"Y": 16.1, "Rh": 32.8, "Ag": 29.6, "Al": 14.8}}, "ground_state": {"method": "r²SCAN", "program": "our DFT code", "energy_above_hull_meV_per_atom": 56, "magnetic_order": "none"}, "run_times": {"this_property": ["Our DFT code, r²SCAN single point with Bader charges (8 atoms, 576 k-points): 27 s on 4 vCPUs (AMD EPYC)."]}}